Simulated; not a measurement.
{"property": "core-level binding energies and their shifts (XPS)", "surface": "bare Ir(111)", "species": "What this step leaves on the surface.", "step": "Ligand's decomposition on a metal, on bare Ir(111): first NH₂ is adsorbed alone; and in this step it breaks at its N–H bond", "equation": "NH₂* → NH* + H*", "notation": "A star marks what is bound to the surface.", "molecules": ["NH₃, ammonia"], "structure_from": "r²SCAN+rVV10 in our DFT code relaxed it, after a search with a learned potential. Nothing here shows that the step occurs, and the product may have lower forms.", "series": ["Core levels after a step on several surfaces: first NH₂ is adsorbed alone; and in this step it breaks at its N–H bond, changing the surface"], "slab": "The slab was cut from the bulk crystal, with 4 atomic layers. The lowest 2 are held at the bulk's places. Here its cell has 64 Ir, N and 2 H in all, on 1.02 nm², which makes 0.98 of the added species per nm².", "definition": "A binding energy is the energy that takes one electron out of that atom's core shell, with the other electrons relaxed and the nuclei held, as in the main line of an X-ray photoelectron spectrum (XPS). It counts from the Fermi level. For a shift from a gas, the clean face's work function is added. A shift is this line less the other, so that a positive one is a higher binding energy. Its initial-state part is the change in the depth of the shell's Kohn–Sham level without a hole, and its final-state part is the rest, which is negative where the hole is better screened. Satellites, multiplets and vibrations are left out.", "method": "Plane-wave PAW DFT in VASP 6.6.1, in r²SCAN, RPBE and PBEsol, all on that one structure, with a cutoff of 450 eV, real-space projectors, Gaussian smearing of 0.15 eV, a shifted 3×3 mesh, and the Coulomb kernel cut off across the vacuum. The PAW files are Ir, N_GW and H. Each energy is the difference of two self-consistent total energies, with and without the hole (ΔSCF). The hole is spherical and has no spin, and the rest of the core is frozen. The runs have no spin. The electron goes to the Fermi level. Our own classical correction, for a charge and its mirror image with the calculated dipole, takes out the repulsion of the hole's periodic images. Charges are Bader's, from critic2, and count the hole's own. They're only a rough guide to a shift, since a hole makes its atom's basin swell, and the border between two atoms of one element moves easily. So a species' gain of Bader electrons overstates what the hole draws from the slab, most of all where its atom is bonded to the surface. A bond here is a distance within about 0.4 Å of the sum of two covalent radii.", "scale": "The calculation gives only differences, so each functional is made to match one measured line of each element, which no shift depends on: N 1s at 405.52 eV in NH3 gas (as given by Jana and Herbert, 2023); Ir 4f7/2 at 60.8 eV from the Fermi level in iridium (as given by the X-Ray Data Booklet).", "known_errors": "Our lab check was on faces of metals, clean and with atoms or small molecules. r²SCAN missed 19 measured shifts of the substrate's own top atoms by 0.07 eV on average, or 20% of their mean size (RPBE by 0.06 eV and PBEsol by 0.06 eV), and by 0.1 at most, and had the right sign in 15 of the 15 of 0.2 eV or more. It missed 34 binding energies by 0.20 eV on average, or 0.05% (RPBE by 0.26 eV and PBEsol by 0.27 eV), and by 0.7 at most. In a change of those from one species or surface to another it missed by 0.29 eV, or 23% of the changes' mean size. That met our own marks. On the molecules by which we chose the PAW files, r²SCAN's shifts differed on average from those of all-electron PySCF, whose whole core relaxes, by 0.04 eV for N (1%; 8 molecules; 0.02 eV in the final-state part alone). No all-electron calculation has tested the frozen core of Ir. In tests on Al, Cu or Ru, a line moved by 0.02 eV on average and 0.07 at most with the holes twice as far apart, at the same coverage (6 holes, in PBEsol); by 0.01 eV on average and 0.02 at most with a finer k-mesh (6 holes, in PBEsol); by 0.04 eV on average and 0.14 at most with a cutoff of 600 eV and exact projectors (6 holes, in r²SCAN). At the top of a tall species the holes' distance moved one by 0.11 eV. No thicker slab of a metal was tested. No shift of a surface species from a free molecule was checked against measurements, and such a one also has the error of the face's vacuum level. The lines are for this coverage, and include the field of the species in the other cells. In three PBEsol tests outside metals, a quarter of the coverage moved a line by 0.14 to 0.37 eV, or 14 to 27% of the species' change to the vacuum level. A line also depends on its structure: bonds 0.02 Å shorter moved one molecule's Hf 4f by 0.22 eV.", "substrate": {"about": "Its own lines are of a hole in a supercell of 64 atoms of the bulk crystal, at the slab's calculated lattice. The scales' crystals have lattices of their own, so even a pure metal's line can differ a little from the one that sets its scale.", "binding_energy_eV": {"Ir 4f7/2": {"r²SCAN": 60.81, "RPBE": 60.81, "PBEsol": 60.81}}, "clean_face's_work_function_eV": {"r²SCAN": 5.56, "RPBE": 5.35, "PBEsol": 5.64}, "work_function_with_the_species_in_r²SCAN_eV": 5.08}, "lines": [{"line": "N 1s", "atom": "N1", "which_is": "N in NH, bonded to H, and to 3 Ir of the surface", "atoms_like_it_with_itself": 1, "bond_lengths_ang": {"H": [1.01], "surface Ir": [1.99, 1.99, 2.02]}, "height_over_the_clean_face's_outermost_heavy_atom_ang": 1.3, "binding_energy_eV": {"r²SCAN": 398.13, "RPBE": 398.24, "PBEsol": 398.4}, "shifts": [{"from": "free NH3's N bonded to 3 H", "eV": {"r²SCAN": -1.82, "RPBE": -1.92, "PBEsol": -1.47}, "initial-state_part_in_r²SCAN_eV": 3.61, "final-state_part_in_r²SCAN_eV": -5.43}], "in_r²SCAN": {"bader_charge_without_and_with_the_hole_e": [-0.99, -1.09], "species'_gain_of_bader_electrons_with_the_hole": 0.92, "correction_for_the_hole's_images_already_included_eV": 0.0}}, {"line": "Ir 4f7/2", "atom": "Ir2", "which_is": "surface Ir bonded to H and 9 Ir, and to N of the species", "atoms_like_it_with_itself": 1, "bond_lengths_ang": {"H": [1.58], "Ir": "2.68 to 2.90", "species N": [2.02]}, "height_over_the_clean_face's_outermost_heavy_atom_ang": 0.3, "binding_energy_eV": {"r²SCAN": 60.88, "RPBE": 60.86, "PBEsol": 60.83}, "shifts": [{"from": "the substrate's own line", "eV": {"r²SCAN": 0.07, "RPBE": 0.05, "PBEsol": 0.02}, "initial-state_part_in_r²SCAN_eV": -0.17, "final-state_part_in_r²SCAN_eV": 0.24}], "in_r²SCAN": {"bader_charge_without_and_with_the_hole_e": [0.17, -0.01], "correction_for_the_hole's_images_already_included_eV": 0.0}}, {"line": "Ir 4f7/2", "atom": "Ir3", "which_is": "surface Ir bonded to 9 Ir, and to N of the species", "atoms_like_it_with_itself": 2, "bond_lengths_ang": {"Ir": "2.66 to 2.82", "species N": [1.99]}, "height_over_the_clean_face's_outermost_heavy_atom_ang": 0.1, "binding_energy_eV": {"r²SCAN": 60.62, "RPBE": 60.62, "PBEsol": 60.63}, "shifts": [{"from": "the substrate's own line", "eV": {"r²SCAN": -0.19, "RPBE": -0.19, "PBEsol": -0.18}, "initial-state_part_in_r²SCAN_eV": -0.24, "final-state_part_in_r²SCAN_eV": 0.05}], "in_r²SCAN": {"bader_charge_without_and_with_the_hole_e": [0.15, -0.01], "correction_for_the_hole's_images_already_included_eV": 0.0}}], "agreement_of_the_functionals": {"shifts_whose_sign_they_agree_on": 2, "shifts_whose_sign_they_disagree_on": 0, "other_shifts_within_0.1_eV_of_zero_in_one_or_more": 1, "their_mean_span": "0.17 eV, or 24% of the shifts' mean size"}, "clean_face's_top_atoms'_binding_energies_in_r²SCAN_eV": ["Ir bonded to 9 Ir, 0.0 Å deep: 60.34", "Ir bonded to 12 Ir, 2.2 Å deep: 60.96"], "structure": {"about": "In Å, with z along the outward normal. The atoms with lines are numbered, and the rest of the species and the slab's nearest atoms follow.", "cell_ang": [[10.844, 0.0, 0.0], [-5.422, 9.391, 0.0], [0.0, 0.0, 19.0]], "atoms": ["N1 0.00 0.00 0.00", "Ir2 0.00 -1.72 -1.06", "Ir3 -1.39 0.74 -1.22", "H 0.00 0.05 1.01", "H -0.02 -2.43 0.35", "Ir 1.39 0.74 -1.22", "Ir -2.71 3.05 -1.32", "Ir -4.06 0.72 -1.32", "Ir -1.37 -4.00 -1.31", "Ir 1.37 -4.00 -1.31", "Ir -2.71 1.50 -3.48", "Ir -1.35 -0.84 -3.48", "Ir 0.00 3.12 -1.31", "Ir -2.77 -1.66 -1.31", "Ir 0.00 1.50 -3.49", "Ir 2.76 -1.66 -1.31", "Ir 0.00 -3.17 -3.46", "Ir 1.34 -0.84 -3.48"]}, "run_times": ["the ground state of a slab in VASP, in PBEsol and then RPBE and then r²SCAN (67 atoms): 2,464 s on 16 vCPUs (AMD EPYC).", "a core hole of a slab in VASP, in PBEsol and then RPBE and then r²SCAN, 3 runs (67 atoms): 1,542 to 2,185 s each on 16 vCPUs (AMD EPYC)."]}